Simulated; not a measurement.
{"formula": "Ru3RhAl4", "space_group": "I4/mmm", "property": "electric field gradients and quadrupole couplings", "method": {"name": "r²SCAN", "program": "dft", "known_error": "In our tests on 74 crystals, 83 quadrupole couplings of various elements lay typically 10% from the measured ones, and within 25% four times in five, though small ones can be far off."}, "notes": ["The gradients are for atoms at rest. Vzz is the tensor's principal value of largest size. A coupling is the size of eQVzz/h, for the isotope's tabulated quadrupole moment Q (Stone, IAEA, INDC(NDS)-0833, 2021). A site's number counts its element's sites in the structure's order."], "caution": "Some of these results are doubtful; see the notes after them.", "structure": {"cell": {"a": 4.21, "c": 11.943}, "sites": [["Ru", "2a", 0, 0, 0], ["Ru", "4e", 0, 0, 0.2493], ["Rh", "2b", 0, 0, 0.5], ["Al", "8g", 0, 0.5, 0.1254]], "relaxed_in": "r²SCAN", "starting_structure": "a guess, made by putting other elements into another crystal's structure, and relaxing or resizing it with learned potentials"}, "values": {"sites": {"Ru1": {"Vzz_1e21_V_per_m2": -2.26, "asymmetry": 0.0, "isotope": "101Ru", "quadrupole_coupling_size_MHz": 25.2, "highest_NQR_line_MHz": 7.55}, "Ru2": {"Vzz_1e21_V_per_m2": 0.37, "asymmetry": 0.0, "isotope": "101Ru", "quadrupole_coupling_size_MHz": 4.1, "highest_NQR_line_MHz": 1.23}, "Rh": {"Vzz_1e21_V_per_m2": 1.05, "asymmetry": 0.0}, "Al": {"Vzz_1e21_V_per_m2": -0.29, "asymmetry": 0.96, "Vzz_axis": "at right angles to c", "isotope": "27Al", "quadrupole_coupling_size_MHz": 1.03, "highest_NQR_line_MHz": 0.274}}}, "ground_state": {"method": "r²SCAN", "program": "dft", "energy_above_hull_meV_per_atom": 3, "magnetic_order": "none"}, "notes_on_the_results": {"notes": ["By Löwdin's projections, Al's p orbital along the axis of Vzz holds 0.71 electrons, and the two across it 0.71 each on average. These counts move charge from anions to cations, so they compare only between sites with like neighbours, and to about 0.03 electron. In our tests an imbalance of under 0.2 electron followed the gradient poorly.", "At Ru1, Ru2 and Rh, a coarser mesh of k-points may change the gradient by up to a quarter, or by 0.04 × 10²¹ V/m² where it is small.", "Where the asymmetry is near 1, Vzz's sign and axis say little."]}, "run_times": {"this_property": ["r²SCAN single point with electric field gradients (8 atoms, 4,000 k-points): 12 s on 16 vCPUs (AMD EPYC).", "r²SCAN single point with electric field gradients (8 atoms, 1,944 k-points): 16 s on 4 vCPUs (AMD EPYC).", "r²SCAN single point (8 atoms, 864 k-points): 16 s on 4 vCPUs (AMD EPYC).", "Together these used 5.3 vCPU-minutes."]}}